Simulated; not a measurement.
{"step": "MoO2I* → MoO2* + I*", "face": "Mo(321)", "about": "Part of a network of reactions for the thermal atomic layer deposition of Mo on itself. The slab was cut from the crystal at rev-vdW-DF2's lattice (a = 3.149 Å), and is 8.2 Å thick, with its lowest 45% of atoms held. It has narrow (110) terraces, between close-packed steps. In rev-vdW-DF2's tests of this slab with Cl, CO and an adatom, a finer k-mesh than the energies' moved an energy of adsorption by up to 0.02 eV (0.9%), a wider cell (where the site was the same) by 0.010 eV (0.5%), and more held layers by 0.007 eV (0.4%), where the percentages are of those energies' mean size.", "method": "Plane-wave PAW DFT in our DFT code. rev-vdW-DF2 made the structures and vibrations, from starts that learned potentials proposed, and r²SCAN+rVV10, optB88-vdW and RPBE are single points on those structures. optB88-vdW is close kin to rev-vdW-DF2, so their agreement shows little, and RPBE has no dispersion, so it binds large fragments too weakly. A star marks what is adsorbed. Each fragment is alone in its cell on a clean face, where a film that grows is crowded and rough. Energies are electronic, with no zero-point energy unless they say so. The slab is Mo66, with its lowest 30 atoms held, in a cell of 1.11 nm² by 25 Å, with a dipole correction. Its k-mesh is 2×2 shifted for structures and 3×3 for energies, which are extrapolated from a Gaussian smearing of 0.2 eV. Each energy had a search for lower electronic states. rev-vdW-DF2's also tested for a magnet, and the other methods have spin only where it found one. Wavenumbers are with the slab held still, so by the reduced mass the stretch of a bond to one of its atoms is too low, by up to about half where that atom is much the lighter. Reactants and products are each at their lowest found, and apart, from runs that aren't among those timed here. Atoms count as bonded within 1.22 times the sum of their covalent radii plus 0.1 Å, and hollows of different stacking aren't told apart.", "search": "The learned potential PET-MAD began 18 scans and 40 guesses with the bonds half made, and refined the lowest, which it also tried at 24 other places. Another learned potential climbed from 32 copies of the lowest tops. DFT tried 3 of the lowest paths, and a lower one may exist. Moves between sites and conformers are taken to be faster than the step. One calculator jumped between all these structures, which is the likely cause of any warning on its trajectory's energy.", "known_errors": ["Against 15 barriers of small molecules on Ru, Rh, Ir and NiAl, derived from measurements (three are those of functionals that match molecular beams, one of them RPBE), the mean absolute error was 0.41 eV (46% of the mean size) in rev-vdW-DF2, 0.50 (55%) in r²SCAN+rVV10, 0.35 (39%) in optB88-vdW and 0.16 (18%) in RPBE. On average rev-vdW-DF2 put the 7 from the gas 0.56 eV (77%) too low, the 5 splittings on the surface 0.29 eV (31%) too low and the 3 recombinations 0.28 eV (22%) too high. In rev-vdW-DF2, 29 differences between them of over 0.2 eV (0.87 on average) were 58% off, and 86% had the right sign. So rev-vdW-DF2 missed our pass mark (0.2 eV and 25%, with differences under 50% off and 85% right in sign). RPBE met it. Trends between faces are barely tested. No measured case had a halogen, a precursor or a large ligand, or was on Mo or a silicide.", "In all 26 whole reactions that were checked against tabulated enthalpies (of metal halides, carbonyls and RuO₄), all four methods put the way from the gaseous precursor to the film too far uphill, by a mean 1.6 to 1.9 eV a molecule (47% to 57% of the mean size). Their spread doesn't show this error, and how it's shared among the steps is unknown.", "A random 162 steps were searched again on PET-MAD alone, about three times as hard and from another seed. In rev-vdW-DF2 its top was over 0.1 eV lower (about 14% of a typical barrier) in 24, and that much higher in 11. Only 10 of the lower ones were converged saddles that lead to the products, and those were at most 0.5 eV lower.", "As a test of the program alone, VASP made r²SCAN+rVV10 single points on the same structures for 1099 steps of smaller fragments without spin. Its barriers differed from our DFT code's by a mean 0.004 eV (0.6% of their mean size), and by at most 0.03."], "outcome": "The top is a saddle that was converged on DFT's forces, with a negative curvature along its mode. DFT relaxations from its two sides gave the structures before and after it. Those could stop at 0.05 eV/Å, so either may be a shelf and no true minimum.", "top_above_the_reactants_eV": {"rev-vdW-DF2": 0.13, "r²SCAN+rVV10": 0.1, "optB88-vdW": 0.13, "RPBE": 0.1, "range": "0.03 eV, 26% of their mean size (0.03 eV without RPBE)"}, "reaction_energy_eV": {"rev-vdW-DF2": -0.94, "r²SCAN+rVV10": -0.99, "optB88-vdW": -0.94, "RPBE": -1.11, "range": "0.17 eV, 17% of their mean size (0.05 eV without RPBE)", "signs": "agree"}, "rates": {"about": "By transition-state theory, at kT/h over the highest in free energy of the top and the two sides, with no tunnelling, diffusion or count of equivalent paths. Where two fragments meet, a constant is per site, and is to be multiplied by both coverages. The adsorbate's atoms vibrate harmonically on a rigid slab, with imaginary modes and those under 50 cm⁻¹ raised to that, which understates the entropy of what is loosely bound.", "°C": [200, 300, 400], "forward": {"rev-vdW-DF2_zero_point_change_to_the_top_eV": 0.0, "rev-vdW-DF2_prefactor_over_the_top_at_300_°C_per_s": "1.4e+12", "log10_rate_constant_per_s": {"rev-vdW-DF2": [10.8, 11.1, 11.2], "r²SCAN+rVV10": [11.1, 11.3, 11.4], "optB88-vdW": [10.8, 11.1, 11.2], "RPBE": [11.2, 11.3, 11.5], "range": [0.4, 0.2, 0.3], "range_without_RPBE": [0.3, 0.2, 0.2]}}, "backward": {"rev-vdW-DF2_zero_point_change_to_the_top_eV": -0.01, "rev-vdW-DF2_prefactor_over_the_top_at_300_°C_per_s": "2.1e+12", "log10_rate_constant_per_s": {"rev-vdW-DF2": [1.0, 3.0, 4.4], "r²SCAN+rVV10": [0.8, 2.8, 4.2], "optB88-vdW": [1.1, 3.1, 4.4], "RPBE": [-0.5, 1.8, 3.3], "range": [1.6, 1.3, 1.1], "range_without_RPBE": [0.3, 0.3, 0.2]}}}, "in_rev-vdW-DF2": {"apart": {"MoO2I*": "Mo to 5 Mo; I to 3 Mo; O to 2 Mo; O to 3 Mo", "MoO2*": "Mo to 6 Mo; O to 3 Mo; O to 2 Mo", "I*": "I to 3 Mo"}, "along_the_path": {"before": {"eV_against_the_top_on_the_structures_mesh": -0.1, "parting_Mo1–I2_Å": 3.03, "bonded": "Mo to 5 Mo; I to 3 Mo; O to 2 Mo; O to 3 Mo"}, "top": {"eV_against_the_top_on_the_structures_mesh": 0.0, "parting_Mo1–I2_Å": 3.26, "bonded": "Mo to 5 Mo; I to 4 Mo; O to 2 Mo; O to 3 Mo"}, "after": {"eV_against_the_top_on_the_structures_mesh": -0.28, "parting_Mo1–I2_Å": 5.2, "bonded": "Mo to 5 Mo; I to 2 Mo; O to 2 Mo; O to 3 Mo"}}, "at_the_top": {"bonds_to_the_slab_Å": {"Mo1–Mo(s)": [2.45, 2.48, 2.76, 2.83, 3.35], "I2–Mo(s)": [2.87, 2.99, 3.32, 3.33], "O3–Mo(s)": [2.03, 2.12], "O4–Mo(s)": [2.04, 2.15, 2.2]}, "own_bonds_Å": {"Mo1–I2": 3.26, "Mo1–O3": 2.02, "Mo1–O4": 2.06}, "bader_charge_e": -1.95, "bader_charges_e": {"Mo1": 0.72, "I2": -0.43, "O3": -1.09, "O4": -1.14}, "work_function_eV": {"clean": 4.45, "with_it": 4.44}, "d_band_centre_of_the_bonded_atoms_when_clean_eV": -0.19, "largest_move_of_a_slab_atom_Å": 0.26, "wavenumbers_cm-1": "38i 60 95 109 160 199 254 316 379 402 502 547", "structure_Å": "Mo1 0.00 0.00 0.77; I2 2.59 1.52 2.04; O3 -0.15 -1.89 1.47; O4 -0.37 1.98 0.34; Mo(s) 0.52 -0.72 -1.54; Mo(s) -1.54 1.13 -1.31; Mo(s) 1.49 1.77 -0.73; Mo(s) 0.47 -3.25 0.10; Mo(s) -1.75 -1.58 0.11; Mo(s) 3.44 -0.14 -0.71; Mo(s) 2.47 4.19 0.05; Mo(s) 4.44 2.25 -0.03; Mo(s) -0.53 3.74 -0.66"}}, "run_times": ["a search for a fragment's poses with the learned potential PET-MAD (70 atoms): 562 s on 16 vCPUs (Intel Xeon).", "a search for a step's saddles with the learned potential PET-MAD (70 atoms): 366 s on 16 vCPUs (AMD EPYC).", "rev-vdW-DF2 search for a saddle and its ends in our DFT code, with the learned potential PET-MAD choosing the steps (70 atoms): 577 s on 16 vCPUs (AMD EPYC).", "rev-vdW-DF2 relaxation of a slab in our DFT code (66 atoms): 29 s on 16 vCPUs (AMD EPYC).", "rev-vdW-DF2 single point on a slab in our DFT code, with a search for lower electronic states, 3 runs (66 to 70 atoms): 16 to 750 s each on 16 vCPUs (AMD EPYC, Intel Xeon).", "r²SCAN+rVV10 single point on a slab in our DFT code, with a search for lower electronic states, 2 runs (66 to 70 atoms): 117 to 170 s each on 16 vCPUs (AMD EPYC).", "optB88-vdW single point on a slab in our DFT code, with a search for lower electronic states, 2 runs (66 to 70 atoms): 36 to 76 s each on 16 vCPUs (AMD EPYC, Intel Xeon).", "RPBE single point on a slab in our DFT code, with a search for lower electronic states, 2 runs (66 to 70 atoms): 34 to 58 s each on 16 vCPUs (AMD EPYC, Intel Xeon).", "searches for saddles and their ends with a learned potential, and not DFT (70 atoms): 33 s on one shared H100.", "rev-vdW-DF2 force constants of an adsorbate by finite differences in our DFT code (70 atoms): 633 s on 16 vCPUs (Intel Xeon)."]}